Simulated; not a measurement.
{"formula": "BaPtGaAl2", "space_group": "I4mm", "property": "plasma frequency and Fermi velocity", "method": {"name": "r²SCAN", "program": "The DFT code and BoltzTraP2 26.3.1", "known_error": "In our tests on 28 metals, its plasma frequencies missed the measured ones by 13% in the median and were mostly too high, most of all in the magnets Fe and FeSn, at 1.7 and 2.6 times the measured."}, "notes": ["BoltzTraP2 interpolated the bands from 180 irreducible k-points. The sums over the Fermi surface are at 300 K, without spin–orbit coupling. The plasma frequency is Drude's, unscreened. All electrons are taken to have one mean free path λ, which isn't calculated. Correlations that make electrons heavier are left out."], "structure": {"cell": {"a": 4.41, "c": 11.188}, "sites": [["Ba", "2a", 0, 0, 0], ["Pt", "2a", 0, 0, 0.3631], ["Ga", "2a", 0, 0, 0.6069], ["Al", "4b", 0, 0.5, 0.2499]], "relaxed_in": "r²SCAN", "starting_structure": "a calculated one from the Open Quantum Materials Database"}, "values": {"plasma_frequency_eV": 4.72, "rms_fermi_velocity_1e5_m_per_s": 6.66, "resistivity_times_mean_free_path_1e-16_ohm_m2": 15.4, "lowest_plasma_frequency_eV": 4.35, "highest_plasma_frequency_eV": 4.89, "resistivity_times_mean_free_path_along_best_axis_1e-16_ohm_m2": 13.6, "resistivity_times_mean_free_path_along_worst_axis_1e-16_ohm_m2": 20.8}, "ground_state": {"method": "r²SCAN", "program": "dft", "energy_above_hull_meV_per_atom": 73, "magnetic_order": "none"}, "notes_on_the_results": {"notes": ["The plasma frequency is 4.89 eV in the ab plane and 4.35 along c, with a root mean square of 4.72. On their own k-mesh, these sums have 0.42 states per eV and atom at the Fermi level.", "The resistivity times λ is 13.6 × 10⁻¹⁶ Ω m² in the ab plane and 20.8 along c, with a harmonic mean of 15.4."]}, "run_times": {"this_property": ["r²SCAN single point with band energies, 3 runs (5 atoms, 400 k-points): from 12 s (bands at 89 k-points) to 21 s (bands at 180 k-points) on 4 vCPUs (AMD EPYC), summing to 52 s.", "BoltzTraP2, band interpolation and Boltzmann transport, 2 runs (5 atoms, 3 bands): 6 s (89 irreducible k-points) and 6 s (180 irreducible k-points) on 4 vCPUs (AMD EPYC).", "Together these used 4.3 vCPU-minutes."]}}